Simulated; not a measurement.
{"formula": "BiRuTe", "space_group": "P2_1/c", "property": "Seebeck coefficient against doping and temperature", "of": {"carriers": "electrons"}, "method": {"name": "Boltzmann equation at a constant relaxation time, on HSE06's bands with spin–orbit coupling, as our own script fitted them to its levels and r²SCAN's", "program": "The DFT code and BoltzTraP2 26.3.1", "known_error": "In our tests on 16 doped crystals with gaps under 1 eV in r²SCAN, it missed 66 measured coefficients by 20 μV/K in the median, and nine in ten by under 70."}, "notes": ["BoltzTraP2 interpolated the bands from 390 k-points that symmetry leaves distinct, and misses further points near the edges by about 3 meV.", "Each mass is that of one parabolic band with as many electrons and the same conductivity or Seebeck coefficient. Those are of the electrons alone, and count the undoped crystal's own among them.", "The values without an axis are for grains of all orientations side by side. In so low a symmetry the axes are the conductivity's principal ones, which are found anew at each doping and temperature.", "While one sign of carrier conducts, the coefficient depends on how the relaxation time changes with energy, and not on its length. The second set of values has scattering in proportion to the density of states, which in doped crystals missed measurements by more, nearly always falling short, and sometimes had the wrong sign.", "Doping only moves the Fermi level in the static crystal's bands, which is crude at 10²¹ per cm³. Phonon drag and polarons are left out, and whether the crystal can be so doped or so heated isn't calculated.", "The remaining notes are on the crystal's structure and ground state.", "Without spin–orbit coupling, the gap in r²SCAN of a compound of Pb, Bi or Po can be far wider than the real one, as it is in PbTe and Bi₂Te₃."], "caution": "Some of these results are doubtful; see the notes after them.", "structure": {"cell": {"a": 6.806, "b": 6.679, "c": 6.845, "beta": 114.38}, "sites": [["Bi", "4e", 0.1407, 0.143, 0.3797], ["Ru", "4e", 0.286, 0.5067, 0.2963], ["Te", "4e", 0.349, 0.6363, 0.6758]], "relaxed_in": "r²SCAN", "starting_structure": "a calculated one, made by putting other elements into a structure from the Materials Project or the Crystallography Open Database and relaxing it with the learned potential PET-OMat"}, "values": {"net_doping_per_cm3": [1e+18, 1e+19, 1e+20, 1e+21], "seebeck_coefficient_microvolt_per_K": {"300 K": [-489, -293, -130, -82], "600 K": [-629, -442, -261, -138], "900 K": [-36, -467, -345, -181]}, "seebeck_coefficient_with_scattering_by_density_of_states_microvolt_per_K": {"300 K": [-438, -242, -64, 48], "600 K": [-525, -336, -146, -3], "900 K": [3, -350, -220, -58]}, "seebeck_coefficient_by_axis_microvolt_per_K": {"best conducting": {"300 K": [-475, -279, -114, -70], "600 K": [-627, -437, -254, -121], "900 K": [28, -468, -328, -160]}, "second": {"300 K": [-495, -300, -135, -70], "600 K": [-604, -416, -236, -119], "900 K": [-120, -436, -318, -160]}, "third": {"300 K": [-534, -338, -171, -125], "600 K": [-703, -525, -340, -192], "900 K": [-18, -516, -414, -232]}}, "conductivity_over_relaxation_time_1e18_per_ohm_m_s": {"300 K": [0.049, 0.49, 4.6, 26], "600 K": [0.035, 0.34, 3.2, 21], "900 K": [0.11, 0.26, 2.3, 18]}, "conductivity_over_relaxation_time_by_axis_1e18_per_ohm_m_s": {"best conducting": {"300 K": [0.073, 0.72, 6.1, 33], "600 K": [0.044, 0.43, 4.0, 26], "900 K": [0.13, 0.31, 2.7, 21]}, "second": {"300 K": [0.061, 0.61, 6.0, 27], "600 K": [0.044, 0.43, 3.8, 22], "900 K": [0.12, 0.29, 2.5, 18]}, "third": {"300 K": [0.013, 0.14, 1.6, 17], "600 K": [0.016, 0.16, 1.6, 16], "900 K": [0.086, 0.18, 1.6, 16]}}, "undoped_seebeck_coefficient_microvolt_per_K": {"600 K": 116, "900 K": 103}, "undoped_seebeck_coefficient_with_scattering_by_density_of_states_microvolt_per_K": {"600 K": 102, "900 K": 114}, "undoped_seebeck_coefficient_by_axis_microvolt_per_K": {"best conducting": {"600 K": 180, "900 K": 166}, "second": {"600 K": -26, "900 K": 18}, "third": {"600 K": 222, "900 K": 119}}, "undoped_conductivity_over_relaxation_time_1e18_per_ohm_m_s": {"600 K": 0.005, "900 K": 0.12}, "undoped_conductivity_over_relaxation_time_by_axis_1e18_per_ohm_m_s": {"best conducting": {"600 K": 0.0064, "900 K": 0.14}, "second": {"600 K": 0.0053, "900 K": 0.12}, "third": {"600 K": 0.0033, "900 K": 0.089}}, "undoped_carriers_of_each_sign_per_cm3": {"600 K": 6.1e+16, "900 K": 2e+18}, "fermi_level_above_the_conduction_band_bottom_eV": {"300 K": [-0.09, -0.02, 0.07, 0.2], "600 K": [-0.24, -0.12, 0.0, 0.16], "900 K": [-0.38, -0.27, -0.09, 0.11]}, "conductivity_mass_in_electron_masses": {"300 K": [0.57, 0.57, 0.62, 1.1], "600 K": [0.82, 0.83, 0.89, 1.3], "900 K": [1.2, 1.2, 1.2, 1.6]}, "seebeck_mass_in_electron_masses": {"300 K": [0.96, 0.97, 1.1, 2.9], "600 K": [1.5, 1.6, 1.7, 2.7], "900 K": [2.2, 2.2, 2.3, 2.7]}, "highest_power_factor_over_relaxation_time_1e10_W_per_m_K2_s": {"300 K": 18, "600 K": 41, "900 K": 59}, "doping_at_that_power_factor_per_cm3": {"300 K": 1e+21, "600 K": 1e+21, "900 K": 1e+21}, "seebeck_coefficient_at_that_power_factor_microvolt_per_K": {"300 K": -82, "600 K": -138, "900 K": -181}, "with_a_coefficient_of_at_least_100_microvolt_per_K": {"highest_power_factor_over_relaxation_time_1e10_W_per_m_K2_s": {"300 K": 11}, "doping_at_that_power_factor_per_cm3": {"300 K": 3e+20}, "seebeck_coefficient_at_that_power_factor_microvolt_per_K": {"300 K": -100}}, "gap_of_these_bands_eV": 0.76}, "ground_state": {"method": "r²SCAN", "program": "dft", "energy_above_hull_meV_per_atom": 0, "magnetic_order": "none"}, "notes_on_the_results": {"notes": ["The bands are r²SCAN's, corrected by a fit to HSE06's own levels at 51 k-points. Near the edges the fit misses a point that is left out of it by about 12 meV, on average.", "The bands have a gap of 0.76 eV, against a gap of 0.41 eV in r²SCAN with spin–orbit coupling. HSE06 was made self-consistent on a thin k-mesh, which can widen a narrow gap by about 0.05 eV.", "Within 0.3 eV of their bottom, the conduction bands have minima at the zone-boundary point k = (0.5, 0.5, −0.5) (one valley), at a point near k = (0.6, 0.5, −0.38) (2 valleys, 0.14 eV higher), at a point near k = (0.17, 0.37, 0.18) (4 valleys, 0.17 eV higher), at a point near k = (0.2, 0, 0.42) (2 valleys, 0.23 eV higher) and further off at other points. Here k is in the reciprocal axes of the conventional cell. Valleys with a barrier of under 15 meV between them count as one.", "The undoped crystal's own electrons and holes change the coefficient by 10 μV/K or more up to 10¹⁹ per cm³ at 900 K, and the second set's often at heavier doping and lower temperature too. Those values hang on the gap, and on giving electrons and holes the same relaxation time.", "The undoped values hang on the gap, and the coefficient above all on the assumption that electrons and holes have the same relaxation time. At 600 K they hold only for a perfect crystal, since a real one's defects can outnumber so few carriers. At 300 K the gap is too wide for the sums to give them.", "The highest power factor is sought among the dopings of 10¹⁷ to 10²¹ per cm³ that give the coefficient the carriers' own sign, and leave the Fermi level within 0.5 eV of the gap. At 300, 600 and 900 K it is still rising at one of those limits. At 300 K its coefficient is under 100 μV/K in size, so the carriers' own conduction of heat would leave a poor thermoelectric."]}, "run_times": {"this_property": ["r²SCAN+SOC single point with band energies, 10 runs (12 atoms, 72 k-points): from 21 s (bands at 9 k-points) to 51 s (bands at 74 k-points) on 16 vCPUs, summing to 6.2 min.", "Gaussian-process model of a hybrid's correction to the bands, 4 runs: 2 to 3 s each on 4 vCPUs (Intel Xeon), summing to 10 s.", "HSE06+SOC single point with band energies, 6 runs (12 atoms, 20 k-points, light settings): from 77 s (bands at 6 k-points) to 96 s (bands at 9 k-points) on 32 vCPUs (AMD EPYC), summing to 8.3 min.", "BoltzTraP2, band interpolation and Boltzmann transport (12 atoms, 12 bands, 390 irreducible k-points): 5 s on 4 vCPUs (Intel Xeon).", "BoltzTraP2, band interpolation and search for valleys (12 atoms, 12 bands, 390 irreducible k-points): 3 s on 4 vCPUs (Intel Xeon).", "Together these used 6.1 vCPU-hours."]}}